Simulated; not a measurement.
{"material": "amorphous Nb₂Ti₂O₉ on InGaAs₂", "family": "amorphous insulators on silicon, germanium and other cubic channels", "design": {"channel": "InGaAs2", "host": "Ti", "guest": "Nb", "share": 0.5, "nitrogen": 0}, "what": "band alignment of amorphous Nb₂Ti₂O₉ and InGaAs₂(001), as the mean of 10 stacks", "method": "A stack is periodic, with two abrupt interfaces on InGaAs₂(001), and has no native oxide, interlayer, hydrogen or fixed charge. Both of the channel's faces end in Ga and In. The insulator has just enough extra anions to take the electrons of the faces' cut bonds. The channel is an unstrained, ordered cell of eight atoms, and not a random alloy. The insulator was melted and quenched between the faces by the learned potential PET-MAD, with every mass set to 25 u, under restraints that keep the channel whole, its back bonds free of anions, the anions apart and the film unpolarised. Then r²SCAN relaxed it for up to about eight steps at one k-point, with the channel's inner planes held, and lined up the two sides by the potentials at their atoms. The insulator's edges are medians over 6 cells of the glass alone, which PET-MAD quenched and r²SCAN relaxed. They are from PBE0 with 1/ε∞ of exact exchange, in one snapshot of PET-MAD's zero-point and 300 K vibrations. The channel's edges are HSE06's at r²SCAN's lattice, with the valence edge raised as spin–orbit coupling raises r²SCAN's. The code is our DFT code, but for the channel's lattice and spin–orbit shift and the glass's ε∞, which are VASP's. The optical permittivity is from r²SCAN in VASP.", "check_against_measurements": {"summary": "This method failed its check, against internal photoemission from one group on 12 channels and photoemission from seven groups on silicon. Between channels, a change in the insulator's conduction edge over the channel's valence edge was 0.68 eV off (root mean square), where 0.5 was allowed and predicting no change gives 0.70. A change of insulator was 0.69 eV off for electrons, against 0.64, and 0.87 for holes, against 0.92. Without silica, both were about twice as far off as predicting no change. Against internal photoemission, the conduction edges of insulators other than silica lay 0.5 eV too low on silicon, on average, and 0.5 eV too high on germanium. Barriers for holes were 0.7 eV too high on average, and Al₂O₃'s and HfO₂'s on silicon 0.9 to 2.3 eV too high. Nine of the alloy channels weren't compared, SiGe among them. The channel's gap, which the barrier for electrons subtracts, is unchecked, as are the density, the permittivity and the bonds.", "properties": {}}, "caveats": ["The potential feels no long-range field, and it sets where the ions near the interface end up, and so the interface's dipole. Melting eight pairs again in r²SCAN moved their mean barriers by up to 0.7 eV, and the standard errors leave that out.", "A stack has a gap if r²SCAN gives it over 0.3 eV at its one k-point. The others are averaged in, and the mean is unsound if they are the majority.", "By our own rule, a cell is partly crystallised if its cations' strongest Bragg peak is over half a perfect crystal's. Glassy ones have 0.15 to 0.4 of it, and some lie between.", "The hybrid's gaps of these glasses can miss those of real films by about 2 eV either way. Silica's is 9.9 eV against a measured 8.9 (Afanas'ev and Stesmans, 2000)."], "percent_of_stacks_with_a_gap": 100.0, "channel_gap_ev": 0.52, "values": {"electron_barrier_ev": 1.49, "hole_barrier_ev": 3.151, "insulator_gap_ev": 5.161, "density_g_cm3": 3.2, "optical_permittivity": 3.854}, "standard_errors_of_sampling": {"electron_barrier_ev": 0.061, "hole_barrier_ev": 0.108, "insulator_gap_ev": 0.117, "density_g_cm3": 0.07, "optical_permittivity": 0.121}, "standard_deviation_between_stacks_ev": 0.152, "with_the_glass_edges_from": {"r2scan": {"electron_barrier_ev": 0.764, "hole_barrier_ev": 2.193}, "hse06": {"electron_barrier_ev": 1.183, "hole_barrier_ev": 2.886}, "dielectric_dependent_pbe0_at_rest": {"electron_barrier_ev": 1.58, "hole_barrier_ev": 3.317}}, "partly_crystallised_but_counted_with_the_rest": {"stacks": "0 of 10", "cells_of_the_glass": "0 of 6"}, "definitions": "The barrier for holes is the channel's valence edge less the insulator's, and that for electrons is the insulator's conduction edge less the channel's. By our own rule, the glass's valence edge passes over one filled level for every 20 anions, which in oxides usually puts it 0.2 to 0.7 eV under the highest, and with nitrogen can put it further. Its conduction edge passes over up to as many empty levels that are spread over fewer than ten atoms.", "run_times": ["r²SCAN and HSE06 on the channel's crystal in our DFT code (8 atoms): 279 s on 16 vCPUs (AMD EPYC).", "melt, quench and vibrations of the glass with PET-MAD, 6 runs (104 atoms): 1,582 to 1,771 s each on 4 vCPUs (AMD EPYC).", "r²SCAN relaxation of the glass in our DFT code, 6 runs (104 atoms): 267 to 966 s each on 16 vCPUs (AMD EPYC, Intel Xeon).", "levels of the glass in our DFT code, once with HSE06 and twice with dielectric-dependent PBE0, 6 runs (104 atoms): 393 to 732 s each on 16 vCPUs (AMD EPYC, Intel Xeon).", "melt and quench of the insulator on the channel with PET-MAD, 10 runs (243 atoms): 1,373 to 2,457 s each on 16 vCPUs (AMD EPYC).", "r²SCAN relaxation of the stack in our DFT code, 10 runs (243 atoms): 289 to 676 s each on 16 vCPUs (AMD EPYC, Intel Xeon)."]}